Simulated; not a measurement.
{"material": "amorphous Ge₃₄Sb₃₁Te₃₅", "nominal_atomic_percent": {"Ge": 34.0, "Sb": 31.0, "Te": 35.0}, "how_its_cells_were_made": "A learned potential (a NEP) cooled 6 melts of about 100 atoms (starting temperature 1200 K) at 0.7 K/ps, under 0.3 GPa, and another, PET-MAD, annealed them. VASP, in r²SCAN+rVV10 without spin, then relaxed each glass's atoms and volume at 0 K. The melts were cooled under a load, which was chosen to bring six trial glasses near their measured densities. So fast a quench leaves more disorder than a real glass has, and the composition may really crystallise or unmix.", "cell": "Number 6 of 6. One cell's values scatter about the glass's.", "atoms_in_the_cell": {"Ge": 35, "Sb": 32, "Te": 36}, "structure": {"method": "A learned potential's quench, last relaxed in r²SCAN+rVV10 by our DFT code.", "cubic_cell_side_angstrom": 14.746, "positions_angstrom": {"Ge": [[9.77, 3.63, 9.78], [14.12, 9.33, 7.62], [2.88, 6.42, 7.98], [0.26, 7.94, 5.71], [7.84, 0.11, 9.48], [0.75, 8.95, 11.73], [4.01, 4.6, 9.34], [8.83, 13.4, 13.29], [5.95, 1.39, 10.45], [0.43, 10.59, 2.64], [0.52, 6.11, 8.73], [11.72, 9.74, 7.08], [12.12, 0.32, 1.14], [14.66, 0.49, 1.15], [1.43, 4.52, 14.62], [5.53, 12.54, 11.19], [7.0, 14.42, 7.13], [4.66, 14.72, 11.99], [0.05, 8.77, 14.08], [2.02, 8.12, 0.73], [4.51, 14.54, 6.5], [2.31, 0.79, 11.64], [2.46, 7.12, 11.75], [14.16, 8.07, 9.76], [8.12, 4.99, 8.6], [2.72, 10.8, 9.49], [2.11, 11.13, 11.88], [7.76, 11.62, 14.6], [0.42, 2.18, 2.89], [8.86, 7.22, 7.77], [5.21, 0.43, 14.46], [6.89, 3.31, 11.73], [10.19, 11.13, 8.64], [2.3, 14.09, 3.67], [6.07, 14.41, 2.6]], "Sb": [[6.36, 12.01, 3.94], [11.71, 11.14, 0.94], [13.18, 3.94, 2.78], [0.71, 6.28, 2.13], [8.22, 12.56, 10.81], [2.02, 4.11, 5.99], [2.94, 7.88, 5.61], [13.7, 8.45, 3.39], [10.91, 7.31, 6.11], [11.83, 7.16, 10.89], [6.27, 4.42, 1.51], [10.28, 1.17, 8.89], [11.12, 14.53, 3.6], [8.41, 0.84, 3.33], [8.86, 3.35, 1.99], [4.39, 2.12, 8.34], [9.48, 3.52, 12.41], [3.02, 5.56, 3.7], [2.52, 4.32, 11.57], [11.98, 2.91, 0.32], [12.8, 7.18, 0.14], [13.22, 1.85, 6.85], [6.23, 6.31, 4.54], [0.99, 1.45, 5.42], [8.99, 5.22, 4.24], [8.64, 1.56, 6.15], [7.35, 7.01, 0.52], [4.72, 10.52, 12.79], [9.33, 9.03, 4.34], [13.61, 13.56, 9.56], [14.24, 5.44, 6.33], [11.52, 2.49, 4.61]], "Te": [[6.64, 8.11, 6.72], [12.16, 11.33, 10.55], [2.66, 2.98, 1.75], [6.28, 5.62, 10.43], [5.27, 3.44, 13.79], [13.56, 5.62, 12.64], [11.72, 10.68, 4.57], [9.13, 8.86, 9.76], [6.1, 8.44, 2.74], [11.5, 13.36, 13.79], [9.16, 6.23, 12.81], [0.68, 13.4, 12.11], [8.13, 12.26, 6.12], [2.13, 0.59, 9.0], [9.0, 11.54, 2.09], [2.91, 9.84, 2.52], [3.89, 7.04, 14.02], [12.36, 13.9, 6.8], [3.76, 12.18, 5.1], [6.84, 3.73, 6.65], [2.15, 13.89, 0.87], [7.59, 9.59, 13.04], [14.66, 11.24, 0.12], [12.1, 0.85, 11.06], [0.21, 3.9, 10.05], [10.99, 9.12, 13.85], [14.6, 12.61, 4.12], [14.52, 2.26, 13.88], [5.22, 12.27, 0.29], [3.88, 8.3, 9.75], [11.76, 5.1, 8.95], [4.79, 1.32, 4.25], [9.8, 7.06, 2.18], [4.99, 11.82, 8.71], [0.95, 11.42, 7.65], [7.96, 0.85, 14.27]]}}, "density": {"method": "The volume that VASP's r²SCAN+rVV10 gave after the learned potential's quench.", "known_error": "It was about 4% under the measured density in 32 chalcogenide glasses and films.", "g_per_cm3": 5.71}, "thermal_conductivity": {"method": "Calculated by the harmonic theory of Allen and Feldman, in r²SCAN+rVV10 without spin, by our plane-wave PAW DFT code. That relaxed the cell's atoms again at its volume, to 0.003 eV/Å, and found its force constants by perturbation theory, at 300 eV and Γ. They were interpolated to 4×4×4 wavevectors. The long-ranged forces of the Born charges are left out in this cell, where the filled and empty levels at that k-point, which may be a defect's, lie within 0.5 eV, and the levels there are smeared by 0.05 eV. A mode's diffusivity sums its couplings to the others by the heat flux, and we gave that sum's delta function a Gaussian's standard deviation of 0.32 meV, which is four spacings of the lower half of the modes. The modes have Bose–Einstein statistics, and the structure is frozen at every temperature. Anharmonicity, the long free paths of sound waves, any electrons' heat and a film's interfaces are left out.", "known_error": "It usually reads low, and it failed its check on changes. For about 35 chalcogenide glasses and films at room temperature, it gave a median of about 0.75 of the measured value, and 0.6 to 1.15 for eight in ten. Most bulk selenides read about 0.7, as did Ge₂Sb₂Te₅, the best-measured film, while one laboratory's films and two Te-rich glasses mostly read high. It followed the changes among bulk Ge–Ga–Se glasses, but among like tellurides it did worse than assuming none. Other temperatures are unchecked, and many such glasses soften or crystallise below 600 K.", "at_300_k_w_per_m_k": 0.152, "along_x_y_and_z_at_300_k_w_per_m_k": [0.154, 0.143, 0.16], "by_temperature_w_per_m_k": {"100 K": 0.142, "150 K": 0.148, "200 K": 0.15, "250 K": 0.152, "300 K": 0.152, "400 K": 0.153, "500 K": 0.153, "600 K": 0.153}}, "run_times": ["r²SCAN+rVV10 relaxation, perturbation theory and Allen–Feldman sums in our DFT code (103 atoms): 3,248 s on 16 vCPUs (AMD EPYC)."]}